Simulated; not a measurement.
{"material": "amorphous Si₀.₉Nb₀.₁O₂.₀₅ on 4H-SiC", "family": "amorphous insulators on GaN and silicon carbide", "design": {"channel": "4H-SiC", "host": "Si", "guest": "Nb", "share": 0.1, "nitrogen": 0}, "what": "one periodic stack of amorphous Si₀.₉Nb₀.₁O₂.₀₅ and 4H-SiC(0001), with two interfaces", "formula": "Nb4C120H24O84Si151", "method": "Quenched from the melt with the learned potential PET-MAD, and partly relaxed in r²SCAN with the channel's inner planes held. The barriers use this stack's line-up, HSE06 edges for the channel, and dielectric-dependent PBE0 edges for the vibrating glass. The channel is two mirrored halves, whose backs are capped with hydrogen and face each other across a gap.", "check_against_measurements": {"summary": "Barriers for holes were compared with 18 photoemission values from three groups, mostly of simple oxides on GaN. A change of insulator within one group's values was 0.63 eV off, against 1.03 eV for predicting no change, but among the metal oxides alone it was hardly better than predicting no change. Barriers for electrons failed the same check (1.6 eV off, no better than no change), and oxynitrides, the interface's own dipole and the other properties are unchecked.", "properties": {"barrier for holes": {"bar": "missed, with an error in a change of 0.63 eV, where 0.5 was allowed and predicting no change gives 1.03", "least_change_taken_as_resolved": "0.65 eV"}}, "failed": {"barrier for electrons": "an error in a change of 1.63 eV, against a bar of 0.50 and 1.60 for predicting no change"}}, "known_limit": "Against 12 measured cases on GaN and SiC, ten of this method's conduction edges were within about 0.8 eV, as often high as low. MgO's was about 3 eV too low, and that of an oxide of Al and Ti 1.5 eV too high. So a change in the barrier for electrons between insulators was no better than predicting none.", "caveats": ["By our own rule, a cell is partly crystallised if its cations' strongest Bragg peak is over half a perfect crystal's. Glassy ones have 0.15 to 0.4 of it, and some lie between.", "The hybrid's gaps of these glasses can miss those of real films by about 2 eV either way. Silica's is 9.9 eV against a measured 8.9 (Afanas'ev and Stesmans, 2000), and MgO's barriers on GaN are 2.3 eV for holes and 0.1 for electrons, against a measured 1.2 and 2.8 (Supardan and colleagues, 2019)."], "against_photoemission": "This very pair wasn't compared. In the check's SiO₂ on 4H-SiC, the insulator's conduction edge over the channel's valence edge is 0.13 eV above one group's measured value, and the barrier for holes is 0.88 eV above one group's measured value. This design may miss by another amount.", "quench_ps": 13.8, "partly_crystallised": false, "strongest_bragg_peak_of_the_cations": 0.241, "barriers_ev": {"electrons": 1.948, "holes": 3.525}, "r2scan_gap_at_one_k_point_ev": 2.661, "largest_force_left_ev_angstrom": 0.102, "structure_from_learned_potential": {"lattice_angstrom": [[9.228, 5.328, 0.0], [-9.228, 5.328, 0.0], [0.0, 0.0, 46.684]], "sites_fractional": [["Si", 0.0004, 0.4965, 0.587], ["Si", 0.1644, 0.8353, 0.5856], ["Si", 0.9993, 0.9978, 0.5856], ["Si", 0.1703, 0.3306, 0.587], ["Si", 0.3412, 0.6805, 0.5897], ["Si", 0.3327, 0.1654, 0.5872], ["Si", 0.504, 0.5162, 0.5877], ["Si", 0.6821, 0.8437, 0.5895], ["Si", 0.5024, 0.0044, 0.586], ["Si", 0.6673, 0.3378, 0.5895], ["Si", 0.8388, 0.6674, 0.5861], ["Si", 0.8393, 0.1735, 0.5859], ["C", 0.1688, 0.6682, 0.575], ["C", 0.3338, 0.0008, 0.573], ["C", 0.1682, 0.165, 0.5731], ["C", 0.3333, 0.5063, 0.5751], ["C", 0.5095, 0.8385, 0.5748], ["C", 0.5006, 0.34, 0.5762], ["C", 0.6745, 0.6739, 0.5741], ["C", 0.8372, 0.0062, 0.573], ["C", 0.6688, 0.1726, 0.5743], ["C", 0.8341, 0.4987, 0.5738], ["C", 0.0002, 0.8331, 0.5717], ["C", 0.0066, 0.3361, 0.5727], ["Si", 0.1672, 0.6665, 0.5336], ["Si", 0.333, 0.0, 0.5328], ["Si", 0.1668, 0.1662, 0.5329], ["Si", 0.3329, 0.5015, 0.5338], ["Si", 0.5021, 0.8338, 0.5337], ["Si", 0.5003, 0.3349, 0.5341], ["Si", 0.6681, 0.6684, 0.5334], ["Si", 0.8333, 0.0006, 0.5329], ["Si", 0.667, 0.1681, 0.5334], ["Si", 0.833, 0.4992, 0.5333], ["Si", 0.9998, 0.8331, 0.5322], ["Si", 0.0015, 0.3338, 0.5328], ["C", 0.1667, 0.5, 0.5197], ["C", 0.3333, 0.8333, 0.5197], ["C", 0.1667, 1.0, 0.5197], ["C", 0.3333, 0.3333, 0.5197], ["C", 0.5, 0.6667, 0.5197], ["C", 0.5, 0.1667, 0.5197], ["C", 0.6667, 0.5, 0.5197], ["C", 0.8333, 0.8333, 0.5197], ["C", 0.6667, 1.0, 0.5197], ["C", 0.8333, 0.3333, 0.5197], ["C", 0.0, 0.6667, 0.5197], ["C", 0.0, 0.1667, 0.5197], ["Si", 0.1667, 0.5, 0.4792], ["Si", 0.3333, 0.8333, 0.4792], ["Si", 0.1667, 1.0, 0.4792], ["Si", 0.3333, 0.3333, 0.4792], ["Si", 0.5, 0.6667, 0.4792], ["Si", 0.5, 0.1667, 0.4792], ["Si", 0.6667, 0.5, 0.4792], ["Si", 0.8333, 0.8333, 0.4792], ["Si", 0.6667, 1.0, 0.4792], ["Si", 0.8333, 0.3333, 0.4792], ["Si", 0.0, 0.6667, 0.4792], ["Si", 0.0, 0.1667, 0.4792], ["C", 0.1667, 0.6667, 0.4656], ["C", 0.3333, 0.0, 0.4656], ["C", 0.1667, 0.1667, 0.4656], ["C", 0.3333, 0.5, 0.4656], ["C", 0.5, 0.8333, 0.4656], ["C", 0.5, 0.3333, 0.4656], ["C", 0.6667, 0.6667, 0.4656], ["C", 0.8333, 0.0, 0.4656], ["C", 0.6667, 0.1667, 0.4656], ["C", 0.8333, 0.5, 0.4656], ["C", 0.0, 0.8333, 0.4656], ["C", 0.0, 0.3333, 0.4656], ["Si", 0.1667, 0.6667, 0.4252], ["Si", 0.3333, 0.0, 0.4252], ["Si", 0.1667, 0.1667, 0.4252], ["Si", 0.3333, 0.5, 0.4252], ["Si", 0.5, 0.8333, 0.4252], ["Si", 0.5, 0.3333, 0.4252], ["Si", 0.6667, 0.6667, 0.4252], ["Si", 0.8333, 0.0, 0.4252], ["Si", 0.6667, 0.1667, 0.4252], ["Si", 0.8333, 0.5, 0.4252], ["Si", 0.0, 0.8333, 0.4252], ["Si", 0.0, 0.3333, 0.4252], ["C", 1.0, 0.5, 0.4118], ["C", 0.1667, 0.8333, 0.4118], ["C", 0.0, 0.0, 0.4118], ["C", 0.1667, 0.3333, 0.4118], ["C", 0.3333, 0.6667, 0.4118], ["C", 0.3333, 0.1667, 0.4118], ["C", 0.5, 0.5, 0.4118], ["C", 0.6667, 0.8333, 0.4118], ["C", 0.5, 1.0, 0.4118], ["C", 0.6667, 0.3333, 0.4118], ["C", 0.8333, 0.6667, 0.4118], ["C", 0.8333, 0.1667, 0.4118], ["Si", 1.0, 0.5, 0.3713], ["Si", 0.1667, 0.8333, 0.3713], ["Si", 0.0, 0.0, 0.3713], ["Si", 0.1667, 0.3333, 0.3713], ["Si", 0.3333, 0.6667, 0.3713], ["Si", 0.3333, 0.1667, 0.3713], ["Si", 0.5, 0.5, 0.3713], ["Si", 0.6667, 0.8333, 0.3713], ["Si", 0.5, 1.0, 0.3713], ["Si", 0.6667, 0.3333, 0.3713], ["Si", 0.8333, 0.6667, 0.3713], ["Si", 0.8333, 0.1667, 0.3713], ["C", 0.1667, 0.6667, 0.3578], ["C", 0.3333, 0.0, 0.3578], ["C", 0.1667, 0.1667, 0.3578], ["C", 0.3333, 0.5, 0.3578], ["C", 0.5, 0.8333, 0.3578], ["C", 0.5, 0.3333, 0.3578], ["C", 0.6667, 0.6667, 0.3578], ["C", 0.8333, 0.0, 0.3578], ["C", 0.6667, 0.1667, 0.3578], ["C", 0.8333, 0.5, 0.3578], ["C", 0.0, 0.8333, 0.3578], ["C", 0.0, 0.3333, 0.3578], ["H", 0.1667, 0.6667, 0.3349], ["H", 0.3333, 0.0, 0.3349], ["H", 0.1667, 0.1667, 0.3349], ["H", 0.3333, 0.5, 0.3349], ["H", 0.5, 0.8333, 0.3349], ["H", 0.5, 0.3333, 0.3349], ["H", 0.6667, 0.6667, 0.3349], ["H", 0.8333, 0.0, 0.3349], ["H", 0.6667, 0.1667, 0.3349], ["H", 0.8333, 0.5, 0.3349], ["H", 0.0, 0.8333, 0.3349], ["H", 0.0, 0.3333, 0.3349], ["Si", 0.997, 0.5012, 0.9998], ["Si", 0.165, 0.8354, 0.0002], ["Si", 0.9958, 0.0069, 0.9977], ["Si", 0.171, 0.3388, 0.999], ["Si", 0.3333, 0.6748, 0.0003], ["Si", 0.3293, 0.1636, 0.0011], ["Si", 0.4956, 0.5047, 0.9999], ["Si", 0.6643, 0.8345, 0.002], ["Si", 0.5022, 0.0019, 0.002], ["Si", 0.6668, 0.3357, 0.9997], ["Si", 0.8249, 0.6658, 0.9995], ["Si", 0.8323, 0.1723, 0.9994], ["C", 0.1629, 0.668, 0.0132], ["C", 0.3323, 0.9994, 0.0144], ["C", 0.164, 0.1687, 0.0129], ["C", 0.3318, 0.5053, 0.0134], ["C", 0.4995, 0.8354, 0.015], ["C", 0.4982, 0.3359, 0.0119], ["C", 0.6622, 0.6663, 0.0144], ["C", 0.8319, 0.0049, 0.0128], ["C", 0.6668, 0.1705, 0.0139], ["C", 0.8316, 0.5026, 0.0135], ["C", 0.9965, 0.837, 0.011], ["C", 0.002, 0.3359, 0.0127], ["Si", 0.1657, 0.6666, 0.0539], ["Si", 0.333, 0.9996, 0.0544], ["Si", 0.1655, 0.1667, 0.0536], ["Si", 0.333, 0.501, 0.0539], ["Si", 0.4998, 0.8334, 0.0547], ["Si", 0.5001, 0.3341, 0.0535], ["Si", 0.6655, 0.6659, 0.0543], ["Si", 0.8336, 0.0015, 0.0537], ["Si", 0.6671, 0.1675, 0.0541], ["Si", 0.8331, 0.5005, 0.0538], ["Si", 0.9993, 0.8343, 0.0531], ["Si", 0.0007, 0.3337, 0.0535], ["C", 0.1667, 0.5, 0.0673], ["C", 0.3333, 0.8333, 0.0673], ["C", 0.1667, 1.0, 0.0673], ["C", 0.3333, 0.3333, 0.0673], ["C", 0.5, 0.6667, 0.0673], ["C", 0.5, 0.1667, 0.0673], ["C", 0.6667, 0.5, 0.0673], ["C", 0.8333, 0.8333, 0.0673], ["C", 0.6667, 1.0, 0.0673], ["C", 0.8333, 0.3333, 0.0673], ["C", 0.0, 0.6667, 0.0673], ["C", 0.0, 0.1667, 0.0673], ["Si", 0.1667, 0.5, 0.1079], ["Si", 0.3333, 0.8333, 0.1079], ["Si", 0.1667, 1.0, 0.1079], ["Si", 0.3333, 0.3333, 0.1079], ["Si", 0.5, 0.6667, 0.1079], ["Si", 0.5, 0.1667, 0.1079], ["Si", 0.6667, 0.5, 0.1079], ["Si", 0.8333, 0.8333, 0.1079], ["Si", 0.6667, 1.0, 0.1079], ["Si", 0.8333, 0.3333, 0.1079], ["Si", 0.0, 0.6667, 0.1079], ["Si", 0.0, 0.1667, 0.1079], ["C", 0.1667, 0.6667, 0.1214], ["C", 0.3333, 0.0, 0.1214], ["C", 0.1667, 0.1667, 0.1214], ["C", 0.3333, 0.5, 0.1214], ["C", 0.5, 0.8333, 0.1214], ["C", 0.5, 0.3333, 0.1214], ["C", 0.6667, 0.6667, 0.1214], ["C", 0.8333, 0.0, 0.1214], ["C", 0.6667, 0.1667, 0.1214], ["C", 0.8333, 0.5, 0.1214], ["C", 0.0, 0.8333, 0.1214], ["C", 0.0, 0.3333, 0.1214], ["Si", 0.1667, 0.6667, 0.1618], ["Si", 0.3333, 0.0, 0.1618], ["Si", 0.1667, 0.1667, 0.1618], ["Si", 0.3333, 0.5, 0.1618], ["Si", 0.5, 0.8333, 0.1618], ["Si", 0.5, 0.3333, 0.1618], ["Si", 0.6667, 0.6667, 0.1618], ["Si", 0.8333, 0.0, 0.1618], ["Si", 0.6667, 0.1667, 0.1618], ["Si", 0.8333, 0.5, 0.1618], ["Si", 0.0, 0.8333, 0.1618], ["Si", 0.0, 0.3333, 0.1618], ["C", 1.0, 0.5, 0.1752], ["C", 0.1667, 0.8333, 0.1752], ["C", 0.0, 0.0, 0.1752], ["C", 0.1667, 0.3333, 0.1752], ["C", 0.3333, 0.6667, 0.1752], ["C", 0.3333, 0.1667, 0.1752], ["C", 0.5, 0.5, 0.1752], ["C", 0.6667, 0.8333, 0.1752], ["C", 0.5, 1.0, 0.1752], ["C", 0.6667, 0.3333, 0.1752], ["C", 0.8333, 0.6667, 0.1752], ["C", 0.8333, 0.1667, 0.1752], ["Si", 1.0, 0.5, 0.2157], ["Si", 0.1667, 0.8333, 0.2157], ["Si", 0.0, 0.0, 0.2157], ["Si", 0.1667, 0.3333, 0.2157], ["Si", 0.3333, 0.6667, 0.2157], ["Si", 0.3333, 0.1667, 0.2157], ["Si", 0.5, 0.5, 0.2157], ["Si", 0.6667, 0.8333, 0.2157], ["Si", 0.5, 1.0, 0.2157], ["Si", 0.6667, 0.3333, 0.2157], ["Si", 0.8333, 0.6667, 0.2157], ["Si", 0.8333, 0.1667, 0.2157], ["C", 0.1667, 0.6667, 0.2292], ["C", 0.3333, 0.0, 0.2292], ["C", 0.1667, 0.1667, 0.2292], ["C", 0.3333, 0.5, 0.2292], ["C", 0.5, 0.8333, 0.2292], ["C", 0.5, 0.3333, 0.2292], ["C", 0.6667, 0.6667, 0.2292], ["C", 0.8333, 0.0, 0.2292], ["C", 0.6667, 0.1667, 0.2292], ["C", 0.8333, 0.5, 0.2292], ["C", 0.0, 0.8333, 0.2292], ["C", 0.0, 0.3333, 0.2292], ["H", 0.1667, 0.6667, 0.2522], ["H", 0.3333, 0.0, 0.2522], ["H", 0.1667, 0.1667, 0.2522], ["H", 0.3333, 0.5, 0.2522], ["H", 0.5, 0.8333, 0.2522], ["H", 0.5, 0.3333, 0.2522], ["H", 0.6667, 0.6667, 0.2522], ["H", 0.8333, 0.0, 0.2522], ["H", 0.6667, 0.1667, 0.2522], ["H", 0.8333, 0.5, 0.2522], ["H", 0.0, 0.8333, 0.2522], ["H", 0.0, 0.3333, 0.2522], ["O", 0.7279, 0.4649, 0.8805], ["Si", 0.1134, 0.2426, 0.6537], ["O", 0.7034, 0.4355, 0.6839], ["Si", 0.4009, 0.6751, 0.9027], ["O", 0.0252, 0.9885, 0.7135], ["O", 0.7183, 0.866, 0.6245], ["O", 0.7056, 0.0427, 0.7172], ["O", 0.5669, 0.6697, 0.7689], ["O", 0.0344, 0.6513, 0.6639], ["O", 0.4809, 0.5132, 0.9639], ["O", 0.1771, 0.3072, 0.6216], ["O", 0.308, 0.7556, 0.91], ["O", 0.139, 0.2012, 0.7928], ["O", 0.4572, 0.4081, 0.8657], ["Si", 0.6463, 0.915, 0.6927], ["O", 0.3842, 0.0437, 0.9227], ["O", 0.9942, 0.5351, 0.8028], ["Si", 0.3682, 0.2143, 0.6533], ["O", 0.3752, 0.559, 0.6717], ["Nb", 0.0537, 0.0517, 0.7523], ["O", 0.8585, 0.8394, 0.9209], ["O", 0.2271, 0.6428, 0.7019], ["O", 0.0558, 0.1897, 0.8513], ["O", 0.9512, 0.2662, 0.8089], ["O", 0.8371, 0.3494, 0.9167], ["Si", 0.8193, 0.7729, 0.8441], ["Si", 0.0943, 0.2682, 0.8205], ["O", 0.4775, 0.758, 0.8142], ["O", 0.4916, 0.9449, 0.8528], ["Si", 0.1768, 0.7393, 0.6847], ["O", 0.4905, 0.0073, 0.6207], ["O", 0.8332, 0.1974, 0.9643], ["Si", 0.4308, 0.8774, 0.6438], ["O", 0.3365, 0.7029, 0.966], ["O", 0.4691, 0.3856, 0.6519], ["O", 0.4888, 0.179, 0.667], ["Si", 0.9851, 0.0045, 0.9278], ["O", 0.6883, 0.6746, 0.8658], ["O", 0.2514, 0.4114, 0.8283], ["Si", 0.481, 0.5267, 0.7486], ["O", 0.5577, 0.7683, 0.9175], ["O", 0.6429, 0.6302, 0.6725], ["O", 0.1263, 0.8229, 0.7063], ["O", 0.1416, 0.0273, 0.9205], ["O", 0.6723, 0.2072, 0.8732], ["O", 0.9681, 0.1684, 0.742], ["O", 0.567, 0.9348, 0.6651], ["Si", 0.792, 0.1811, 0.7934], ["Nb", 0.0268, 0.6039, 0.8364], ["O", 0.4056, 0.3843, 0.7683], ["O", 0.142, 0.828, 0.6205], ["Nb", 0.344, 0.8669, 0.9434], ["O", 0.789, 0.2801, 0.6646], ["O", 0.7865, 0.2529, 0.7621], ["O", 0.8455, 0.6937, 0.7105], ["O", 0.199, 0.3493, 0.9639], ["O", 0.1806, 0.8391, 0.9645], ["O", 0.4092, 0.6727, 0.8682], ["Si", 0.6509, 0.0856, 0.8504], ["O", 0.3505, 0.5245, 0.7302], ["Si", 0.9246, 0.3302, 0.6432], ["O", 0.5043, 0.9919, 0.967], ["Si", 0.3687, 0.625, 0.703], ["Si", 0.8629, 0.9377, 0.6474], ["O", 0.8574, 0.1939, 0.6203], ["Si", 0.0007, 0.7441, 0.6406], ["O", 0.944, 0.4427, 0.8639], ["O", 0.5865, 0.5119, 0.7258], ["O", 0.9519, 0.0984, 0.9043], ["O", 0.3219, 0.1446, 0.6219], ["O", 0.6873, 0.3353, 0.9646], ["O", 0.9405, 0.8973, 0.7702], ["Si", 0.3376, 0.419, 0.9417], ["Si", 0.3034, 0.1302, 0.9325], ["O", 0.6761, 0.1537, 0.8183], ["Si", 0.5834, 0.699, 0.8032], ["Si", 0.4025, 0.4059, 0.8332], ["Si", 0.4025, 0.776, 0.8429], ["O", 0.3048, 0.8599, 0.6653], ["O", 0.9592, 0.1026, 0.6586], ["Si", 0.7984, 0.3642, 0.8837], ["O", 0.975, 0.4823, 0.9648], ["O", 0.2564, 0.1031, 0.7631], ["Si", 0.6559, 0.3103, 0.6598], ["O", 0.9646, 0.8468, 0.6633], ["O", 0.7534, 0.0277, 0.777], ["O", 0.3172, 0.1437, 0.967], ["O", 0.7715, 0.8935, 0.6789], ["O", 0.5114, 0.5816, 0.6202], ["O", 0.378, 0.2581, 0.8169], ["O", 0.52, 0.7727, 0.709], ["Si", 0.8324, 0.3403, 0.9509], ["O", 0.5313, 0.5424, 0.8175], ["O", 0.3607, 0.7259, 0.6244], ["Si", 0.9854, 0.8377, 0.6996], ["Si", 0.3078, 0.2352, 0.785], ["O", 0.9184, 0.7002, 0.838], ["Si", 0.4982, 0.5465, 0.6538], ["Si", 0.9251, 0.0647, 0.8697], ["O", 0.855, 0.6644, 0.6215], ["Si", 0.6936, 0.5658, 0.6986], ["O", 0.9825, 0.4722, 0.6219], ["O", 0.0655, 0.3616, 0.6627], ["O", 0.9836, 0.9705, 0.6197], ["O", 0.2334, 0.7279, 0.8391], ["O", 0.2254, 0.2001, 0.6692], ["O", 0.6654, 0.8251, 0.9675], ["Nb", 0.684, 0.711, 0.9379], ["O", 0.5959, 0.5424, 0.9144], ["O", 0.7719, 0.043, 0.8591], ["O", 0.3188, 0.5164, 0.9176], ["O", 0.9265, 0.9193, 0.8612], ["Si", 0.612, 0.5176, 0.8807], ["O", 0.7907, 0.6563, 0.9653], ["O", 0.351, 0.295, 0.9241], ["Si", 0.7984, 0.1187, 0.7457], ["O", 0.6667, 0.3437, 0.6248], ["O", 0.9856, 0.0257, 0.9627], ["O", 0.7463, 0.7988, 0.8159]]}, "structure_after_r2scan": {"lattice_angstrom": [[9.228, 5.328, 0.0], [-9.228, 5.328, 0.0], [0.0, 0.0, 46.684]], "sites_fractional": [["Si", 0.9988, 0.4929, 0.5868], ["Si", 0.1632, 0.8319, 0.5856], ["Si", 0.9983, 0.9949, 0.5857], ["Si", 0.1691, 0.3276, 0.587], ["Si", 0.3395, 0.6762, 0.5892], ["Si", 0.3314, 0.1621, 0.587], ["Si", 0.5029, 0.5122, 0.5875], ["Si", 0.6805, 0.8402, 0.5892], ["Si", 0.5007, 0.0003, 0.5862], ["Si", 0.6661, 0.3339, 0.5891], ["Si", 0.8377, 0.6642, 0.5859], ["Si", 0.8385, 0.17, 0.5857], ["C", 0.1674, 0.6651, 0.5748], ["C", 0.3331, 0.9979, 0.5731], ["C", 0.1672, 0.1626, 0.5731], ["C", 0.3323, 0.5031, 0.575], ["C", 0.5081, 0.8355, 0.5746], ["C", 0.4995, 0.337, 0.5761], ["C", 0.6734, 0.6708, 0.574], ["C", 0.8364, 0.0033, 0.5729], ["C", 0.6675, 0.1687, 0.5743], ["C", 0.833, 0.4959, 0.5737], ["C", 0.9996, 0.8309, 0.5717], ["C", 0.0057, 0.3333, 0.5726], ["Si", 0.1669, 0.6658, 0.5336], ["Si", 0.3328, 0.9994, 0.5329], ["Si", 0.1664, 0.1656, 0.533], ["Si", 0.3326, 0.5008, 0.5338], ["Si", 0.5021, 0.8334, 0.5337], ["Si", 0.5, 0.3343, 0.5341], ["Si", 0.6682, 0.6679, 0.5334], ["Si", 0.8333, 0.0002, 0.5329], ["Si", 0.6667, 0.1673, 0.5335], ["Si", 0.8328, 0.4987, 0.5332], ["Si", 0.9997, 0.8328, 0.5323], ["Si", 0.0015, 0.3334, 0.5328], ["C", 0.1667, 0.5, 0.5197], ["C", 0.3333, 0.8333, 0.5197], ["C", 0.1667, 1.0, 0.5197], ["C", 0.3333, 0.3333, 0.5197], ["C", 0.5, 0.6667, 0.5197], ["C", 0.5, 0.1667, 0.5197], ["C", 0.6667, 0.5, 0.5197], ["C", 0.8333, 0.8333, 0.5197], ["C", 0.6667, 1.0, 0.5197], ["C", 0.8333, 0.3333, 0.5197], ["C", 0.0, 0.6667, 0.5197], ["C", 0.0, 0.1667, 0.5197], ["Si", 0.1667, 0.5, 0.4792], ["Si", 0.3333, 0.8333, 0.4792], ["Si", 0.1667, 1.0, 0.4792], ["Si", 0.3333, 0.3333, 0.4792], ["Si", 0.5, 0.6667, 0.4792], ["Si", 0.5, 0.1667, 0.4792], ["Si", 0.6667, 0.5, 0.4792], ["Si", 0.8333, 0.8333, 0.4792], ["Si", 0.6667, 1.0, 0.4792], ["Si", 0.8333, 0.3333, 0.4792], ["Si", 0.0, 0.6667, 0.4792], ["Si", 0.0, 0.1667, 0.4792], ["C", 0.1667, 0.6667, 0.4656], ["C", 0.3333, 0.0, 0.4656], ["C", 0.1667, 0.1667, 0.4656], ["C", 0.3333, 0.5, 0.4656], ["C", 0.5, 0.8333, 0.4656], ["C", 0.5, 0.3333, 0.4656], ["C", 0.6667, 0.6667, 0.4656], ["C", 0.8333, 0.0, 0.4656], ["C", 0.6667, 0.1667, 0.4656], ["C", 0.8333, 0.5, 0.4656], ["C", 0.0, 0.8333, 0.4656], ["C", 0.0, 0.3333, 0.4656], ["Si", 0.1667, 0.6667, 0.4252], ["Si", 0.3333, 0.0, 0.4252], ["Si", 0.1667, 0.1667, 0.4252], ["Si", 0.3333, 0.5, 0.4252], ["Si", 0.5, 0.8333, 0.4252], ["Si", 0.5, 0.3333, 0.4252], ["Si", 0.6667, 0.6667, 0.4252], ["Si", 0.8333, 0.0, 0.4252], ["Si", 0.6667, 0.1667, 0.4252], ["Si", 0.8333, 0.5, 0.4252], ["Si", 0.0, 0.8333, 0.4252], ["Si", 0.0, 0.3333, 0.4252], ["C", 1.0, 0.5, 0.4118], ["C", 0.1667, 0.8333, 0.4118], ["C", 0.0, 0.0, 0.4118], ["C", 0.1667, 0.3333, 0.4118], ["C", 0.3333, 0.6667, 0.4118], ["C", 0.3333, 0.1667, 0.4118], ["C", 0.5, 0.5, 0.4118], ["C", 0.6667, 0.8333, 0.4118], ["C", 0.5, 1.0, 0.4118], ["C", 0.6667, 0.3333, 0.4118], ["C", 0.8333, 0.6667, 0.4118], ["C", 0.8333, 0.1667, 0.4118], ["Si", 1.0, 0.5, 0.3713], ["Si", 0.1667, 0.8333, 0.3713], ["Si", 0.0, 0.0, 0.3713], ["Si", 0.1667, 0.3333, 0.3713], ["Si", 0.3333, 0.6667, 0.3713], ["Si", 0.3333, 0.1667, 0.3713], ["Si", 0.5, 0.5, 0.3713], ["Si", 0.6667, 0.8333, 0.3713], ["Si", 0.5, 1.0, 0.3713], ["Si", 0.6667, 0.3333, 0.3713], ["Si", 0.8333, 0.6667, 0.3713], ["Si", 0.8333, 0.1667, 0.3713], ["C", 0.1667, 0.6667, 0.3578], ["C", 0.3333, 0.0, 0.3578], ["C", 0.1667, 0.1667, 0.3578], ["C", 0.3333, 0.5, 0.3578], ["C", 0.5, 0.8333, 0.3578], ["C", 0.5, 0.3333, 0.3578], ["C", 0.6667, 0.6667, 0.3578], ["C", 0.8333, 0.0, 0.3578], ["C", 0.6667, 0.1667, 0.3578], ["C", 0.8333, 0.5, 0.3578], ["C", 0.0, 0.8333, 0.3578], ["C", 0.0, 0.3333, 0.3578], ["H", 0.1667, 0.6667, 0.3349], ["H", 0.3333, 0.0, 0.3349], ["H", 0.1667, 0.1667, 0.3349], ["H", 0.3333, 0.5, 0.3349], ["H", 0.5, 0.8333, 0.3349], ["H", 0.5, 0.3333, 0.3349], ["H", 0.6667, 0.6667, 0.3349], ["H", 0.8333, 0.0, 0.3349], ["H", 0.6667, 0.1667, 0.3349], ["H", 0.8333, 0.5, 0.3349], ["H", 0.0, 0.8333, 0.3349], ["H", 0.0, 0.3333, 0.3349], ["Si", 0.9969, 0.4981, 0.0], ["Si", 0.1652, 0.8324, 1.0], ["Si", 0.995, 0.0022, 0.9976], ["Si", 0.1697, 0.3347, 0.9994], ["Si", 0.3332, 0.6712, 0.0003], ["Si", 0.3287, 0.1603, 0.001], ["Si", 0.4951, 0.5005, 1.0], ["Si", 0.6641, 0.8303, 0.0011], ["Si", 0.502, 0.9988, 0.0018], ["Si", 0.6669, 0.3326, 0.9997], ["Si", 0.8248, 0.6607, 1.0], ["Si", 0.8321, 0.1689, 0.9995], ["C", 0.163, 0.6652, 0.0131], ["C", 0.3323, 0.997, 0.0142], ["C", 0.1632, 0.165, 0.0129], ["C", 0.3316, 0.5022, 0.0133], ["C", 0.5002, 0.8325, 0.0146], ["C", 0.4978, 0.3325, 0.0118], ["C", 0.6619, 0.6632, 0.0144], ["C", 0.8311, 0.0012, 0.0125], ["C", 0.6663, 0.1673, 0.0139], ["C", 0.8316, 0.4992, 0.0139], ["C", 0.9963, 0.8335, 0.011], ["C", 0.0018, 0.333, 0.0129], ["Si", 0.1657, 0.6661, 0.0538], ["Si", 0.333, 0.9991, 0.0542], ["Si", 0.1651, 0.1659, 0.0536], ["Si", 0.333, 0.5007, 0.0538], ["Si", 0.5001, 0.8329, 0.0544], ["Si", 0.5001, 0.3335, 0.0534], ["Si", 0.6652, 0.6655, 0.0542], ["Si", 0.8332, 0.0007, 0.0535], ["Si", 0.6668, 0.1668, 0.0541], ["Si", 0.833, 0.4998, 0.0539], ["Si", 0.9994, 0.8336, 0.053], ["Si", 0.0006, 0.3331, 0.0536], ["C", 0.1667, 0.5, 0.0673], ["C", 0.3333, 0.8333, 0.0673], ["C", 0.1667, 1.0, 0.0673], ["C", 0.3333, 0.3333, 0.0673], ["C", 0.5, 0.6667, 0.0673], ["C", 0.5, 0.1667, 0.0673], ["C", 0.6667, 0.5, 0.0673], ["C", 0.8333, 0.8333, 0.0673], ["C", 0.6667, 1.0, 0.0673], ["C", 0.8333, 0.3333, 0.0673], ["C", 0.0, 0.6667, 0.0673], ["C", 0.0, 0.1667, 0.0673], ["Si", 0.1667, 0.5, 0.1079], ["Si", 0.3333, 0.8333, 0.1079], ["Si", 0.1667, 1.0, 0.1079], ["Si", 0.3333, 0.3333, 0.1079], ["Si", 0.5, 0.6667, 0.1079], ["Si", 0.5, 0.1667, 0.1079], ["Si", 0.6667, 0.5, 0.1079], ["Si", 0.8333, 0.8333, 0.1079], ["Si", 0.6667, 1.0, 0.1079], ["Si", 0.8333, 0.3333, 0.1079], ["Si", 0.0, 0.6667, 0.1079], ["Si", 0.0, 0.1667, 0.1079], ["C", 0.1667, 0.6667, 0.1214], ["C", 0.3333, 0.0, 0.1214], ["C", 0.1667, 0.1667, 0.1214], ["C", 0.3333, 0.5, 0.1214], ["C", 0.5, 0.8333, 0.1214], ["C", 0.5, 0.3333, 0.1214], ["C", 0.6667, 0.6667, 0.1214], ["C", 0.8333, 0.0, 0.1214], ["C", 0.6667, 0.1667, 0.1214], ["C", 0.8333, 0.5, 0.1214], ["C", 0.0, 0.8333, 0.1214], ["C", 0.0, 0.3333, 0.1214], ["Si", 0.1667, 0.6667, 0.1618], ["Si", 0.3333, 0.0, 0.1618], ["Si", 0.1667, 0.1667, 0.1618], ["Si", 0.3333, 0.5, 0.1618], ["Si", 0.5, 0.8333, 0.1618], ["Si", 0.5, 0.3333, 0.1618], ["Si", 0.6667, 0.6667, 0.1618], ["Si", 0.8333, 0.0, 0.1618], ["Si", 0.6667, 0.1667, 0.1618], ["Si", 0.8333, 0.5, 0.1618], ["Si", 0.0, 0.8333, 0.1618], ["Si", 0.0, 0.3333, 0.1618], ["C", 1.0, 0.5, 0.1752], ["C", 0.1667, 0.8333, 0.1752], ["C", 0.0, 0.0, 0.1752], ["C", 0.1667, 0.3333, 0.1752], ["C", 0.3333, 0.6667, 0.1752], ["C", 0.3333, 0.1667, 0.1752], ["C", 0.5, 0.5, 0.1752], ["C", 0.6667, 0.8333, 0.1752], ["C", 0.5, 1.0, 0.1752], ["C", 0.6667, 0.3333, 0.1752], ["C", 0.8333, 0.6667, 0.1752], ["C", 0.8333, 0.1667, 0.1752], ["Si", 1.0, 0.5, 0.2157], ["Si", 0.1667, 0.8333, 0.2157], ["Si", 0.0, 0.0, 0.2157], ["Si", 0.1667, 0.3333, 0.2157], ["Si", 0.3333, 0.6667, 0.2157], ["Si", 0.3333, 0.1667, 0.2157], ["Si", 0.5, 0.5, 0.2157], ["Si", 0.6667, 0.8333, 0.2157], ["Si", 0.5, 1.0, 0.2157], ["Si", 0.6667, 0.3333, 0.2157], ["Si", 0.8333, 0.6667, 0.2157], ["Si", 0.8333, 0.1667, 0.2157], ["C", 0.1667, 0.6667, 0.2292], ["C", 0.3333, 0.0, 0.2292], ["C", 0.1667, 0.1667, 0.2292], ["C", 0.3333, 0.5, 0.2292], ["C", 0.5, 0.8333, 0.2292], ["C", 0.5, 0.3333, 0.2292], ["C", 0.6667, 0.6667, 0.2292], ["C", 0.8333, 0.0, 0.2292], ["C", 0.6667, 0.1667, 0.2292], ["C", 0.8333, 0.5, 0.2292], ["C", 0.0, 0.8333, 0.2292], ["C", 0.0, 0.3333, 0.2292], ["H", 0.1667, 0.6667, 0.2522], ["H", 0.3333, 0.0, 0.2522], ["H", 0.1667, 0.1667, 0.2522], ["H", 0.3333, 0.5, 0.2522], ["H", 0.5, 0.8333, 0.2522], ["H", 0.5, 0.3333, 0.2522], ["H", 0.6667, 0.6667, 0.2522], ["H", 0.8333, 0.0, 0.2522], ["H", 0.6667, 0.1667, 0.2522], ["H", 0.8333, 0.5, 0.2522], ["H", 0.0, 0.8333, 0.2522], ["H", 0.0, 0.3333, 0.2522], ["O", 0.7106, 0.4247, 0.8776], ["Si", 0.1115, 0.2371, 0.6536], ["O", 0.7006, 0.4257, 0.6834], ["Si", 0.4024, 0.6635, 0.9026], ["O", 0.0265, 0.9764, 0.7133], ["O", 0.717, 0.861, 0.6243], ["O", 0.6969, 0.0205, 0.7183], ["O", 0.5556, 0.645, 0.7689], ["O", 0.0305, 0.6403, 0.6633], ["O", 0.4795, 0.5049, 0.9636], ["O", 0.1758, 0.3034, 0.6216], ["O", 0.3191, 0.7536, 0.9098], ["O", 0.1324, 0.175, 0.793], ["O", 0.448, 0.3861, 0.8662], ["Si", 0.6403, 0.8978, 0.6928], ["O", 0.3825, 0.0374, 0.9226], ["O", 0.0026, 0.5065, 0.8021], ["Si", 0.3656, 0.2058, 0.653], ["O", 0.3671, 0.5409, 0.6712], ["Nb", 0.0499, 0.0275, 0.7528], ["O", 0.8607, 0.818, 0.9215], ["O", 0.2227, 0.628, 0.7014], ["O", 0.0504, 0.1565, 0.8512], ["O", 0.9417, 0.2345, 0.8099], ["O", 0.8409, 0.347, 0.9172], ["Si", 0.8144, 0.7427, 0.8429], ["Si", 0.0863, 0.2392, 0.8208], ["O", 0.4731, 0.7373, 0.8145], ["O", 0.4872, 0.9212, 0.8538], ["Si", 0.172, 0.725, 0.6844], ["O", 0.4873, 0.9981, 0.621], ["O", 0.8343, 0.1938, 0.9644], ["Si", 0.4266, 0.867, 0.6438], ["O", 0.3369, 0.6979, 0.9658], ["O", 0.4706, 0.3761, 0.6511], ["O", 0.4851, 0.1686, 0.6667], ["Si", 0.9801, 0.9865, 0.928], ["O", 0.6846, 0.6453, 0.8648], ["O", 0.2414, 0.3839, 0.8288], ["Si", 0.4706, 0.5036, 0.7483], ["O", 0.563, 0.7498, 0.9158], ["O", 0.6361, 0.619, 0.6731], ["O", 0.1195, 0.8051, 0.7065], ["O", 0.1391, 0.0172, 0.9205], ["O", 0.6831, 0.1745, 0.8761], ["O", 0.9572, 0.1395, 0.7439], ["O", 0.5608, 0.9192, 0.6655], ["Si", 0.7821, 0.1528, 0.7948], ["Nb", 0.024, 0.5774, 0.8354], ["O", 0.3906, 0.3588, 0.7674], ["O", 0.14, 0.8222, 0.6205], ["Nb", 0.345, 0.8614, 0.9435], ["O", 0.7849, 0.2704, 0.664], ["O", 0.7783, 0.2257, 0.7637], ["O", 0.8389, 0.6826, 0.7106], ["O", 0.1958, 0.3426, 0.9642], ["O", 0.1811, 0.8347, 0.9643], ["O", 0.4023, 0.6489, 0.8682], ["Si", 0.6492, 0.0571, 0.8515], ["O", 0.3425, 0.5037, 0.7294], ["Si", 0.922, 0.3237, 0.6429], ["O", 0.5044, 0.9881, 0.9668], ["Si", 0.362, 0.6069, 0.7026], ["Si", 0.8611, 0.9319, 0.6471], ["O", 0.8583, 0.1876, 0.6202], ["Si", 0.9986, 0.7361, 0.6404], ["O", 0.9402, 0.4196, 0.8634], ["O", 0.5795, 0.4921, 0.7258], ["O", 0.9383, 0.069, 0.9033], ["O", 0.3187, 0.1379, 0.6216], ["O", 0.6881, 0.3311, 0.9647], ["O", 0.9351, 0.8675, 0.7687], ["Si", 0.3334, 0.4092, 0.9422], ["Si", 0.3003, 0.1219, 0.9326], ["O", 0.6698, 0.1312, 0.82], ["Si", 0.576, 0.6753, 0.8031], ["Si", 0.3942, 0.3821, 0.8336], ["Si", 0.3973, 0.7537, 0.8432], ["O", 0.3002, 0.8478, 0.6654], ["O", 0.9585, 0.0956, 0.659], ["Si", 0.797, 0.341, 0.8837], ["O", 0.9754, 0.4793, 0.965], ["O", 0.2518, 0.0759, 0.7642], ["Si", 0.6521, 0.3008, 0.6592], ["O", 0.9631, 0.8371, 0.6633], ["O", 0.7395, 0.9983, 0.7782], ["O", 0.314, 0.1384, 0.9669], ["O", 0.7696, 0.8837, 0.6786], ["O", 0.5103, 0.5738, 0.6202], ["O", 0.374, 0.2366, 0.8169], ["O", 0.5153, 0.7524, 0.7085], ["Si", 0.8337, 0.3369, 0.9513], ["O", 0.5201, 0.5179, 0.8173], ["O", 0.3576, 0.7171, 0.6242], ["Si", 0.9811, 0.8239, 0.6994], ["Si", 0.3021, 0.2113, 0.7851], ["O", 0.909, 0.6668, 0.8352], ["Si", 0.4946, 0.5349, 0.6536], ["Si", 0.9178, 0.0303, 0.8689], ["O", 0.8536, 0.6588, 0.6212], ["Si", 0.6879, 0.5529, 0.6988], ["O", 0.9791, 0.4652, 0.6216], ["O", 0.0615, 0.3543, 0.6627], ["O", 0.9818, 0.9657, 0.6197], ["O", 0.2286, 0.7068, 0.839], ["O", 0.2254, 0.1968, 0.6691], ["O", 0.666, 0.8136, 0.9666], ["Nb", 0.6834, 0.692, 0.9381], ["O", 0.603, 0.5223, 0.9143], ["O", 0.7649, 0.0035, 0.8566], ["O", 0.3158, 0.507, 0.9182], ["O", 0.9241, 0.887, 0.8606], ["Si", 0.6064, 0.4909, 0.8806], ["O", 0.7886, 0.6412, 0.9659], ["O", 0.3453, 0.2859, 0.924], ["Si", 0.7881, 0.0912, 0.7472], ["O", 0.6647, 0.3361, 0.6244], ["O", 0.9822, 0.0155, 0.9625], ["O", 0.7409, 0.771, 0.815]]}, "definitions": "The barrier for holes is the channel's valence edge less the insulator's, and that for electrons is the insulator's conduction edge less the channel's. By our own rule, the glass's valence edge passes over one filled level for every 20 anions, which in oxides usually puts it 0.2 to 0.7 eV under the highest, and with nitrogen can put it further. Its conduction edge passes over up to as many empty levels that are spread over fewer than ten atoms.", "run_times": ["r²SCAN and HSE06 on the channel's crystal (8 atoms): 8 s on 16 vCPUs (Intel Xeon).", "melt, quench and vibrations of the glass with PET-MAD, 6 runs (113 atoms): 2,603 to 3,051 s each on 4 vCPUs (AMD EPYC).", "r²SCAN relaxation of the glass in the DFT code, 6 runs (113 atoms): 96 to 999 s each on 16 vCPUs (AMD EPYC, Intel Xeon).", "levels of the glass in the DFT code, once with HSE06 and twice with dielectric-dependent PBE0, 6 runs (113 atoms): 192 to 512 s each on 16 vCPUs (AMD EPYC, Intel Xeon).", "melt and quench of the insulator on the channel with PET-MAD, 10 runs (287 atoms): 746 to 1,639 s each on 16 vCPUs (AMD EPYC, Intel Xeon).", "r²SCAN relaxation of the stack in the DFT code, 10 runs (383 atoms): 158 to 807 s each on 16 vCPUs (AMD EPYC, Intel Xeon)."]}